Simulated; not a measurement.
{"step": "AlH2I* → AlH2* + I*", "face": "Al₃Ti(110)", "about": "Part of a network of reactions for the thermal atomic layer deposition of Al3Ti on itself. The slab was cut from the crystal at rev-vdW-DF2's lattice (a = 3.833, c = 8.610 Å), and is 8.1 Å thick, with its lowest 57% of atoms held and Al outermost. In rev-vdW-DF2 it had the lowest surface energy of 23 endings of 9 low-index faces that aren't polar, each in its smallest cell, at chemical potentials midway between those of the film's equilibria with its two neighbouring solids. In rev-vdW-DF2's tests of this slab with Cl, CO and an adatom, a finer k-mesh than the energies' moved an energy of adsorption by up to 0.03 eV (1.9%), a wider cell (where the site was the same) by 0.007 eV (0.5%), and more held layers by 0.07 eV (4.5%), where the percentages are of those energies' mean size.", "method": "Plane-wave PAW DFT in our DFT code. rev-vdW-DF2 made the structures and vibrations, from starts that learned potentials proposed, and r²SCAN+rVV10, optB88-vdW and RPBE are single points on those structures. optB88-vdW is close kin to rev-vdW-DF2, so their agreement shows little, and RPBE has no dispersion, so it binds large fragments too weakly. A star marks what is adsorbed. Each fragment is alone in its cell on a clean face, where a film that grows is crowded and rough. Energies are electronic, with no zero-point energy unless they say so. The slab is Al66Ti18, with its lowest 48 atoms held, in a cell of 1.40 nm² by 25 Å, with a dipole correction. Its k-mesh is 2×2 shifted for structures and 3×3 shifted for energies, which are extrapolated from a Gaussian smearing of 0.2 eV. Each energy had a search for lower electronic states. rev-vdW-DF2's also tested for a magnet, and the other methods have spin only where it found one. Wavenumbers are with the slab held still, so by the reduced mass the stretch of a bond to one of its atoms is too low, by up to about half where that atom is much the lighter. Reactants and products are each at their lowest found, and apart, from runs that aren't among those timed here. Free molecules and solids were relaxed in rev-vdW-DF2 too, in cells and meshes of their own, and each method has one cutoff for them and the slab. Atoms count as bonded within 1.22 times the sum of their covalent radii plus 0.1 Å, and hollows of different stacking aren't told apart.", "search": "The learned potential PET-MAD began 18 scans and 40 guesses with the bonds half made, and refined the lowest, which it also tried at 24 other places. Another learned potential climbed from 32 copies of the lowest tops. DFT tried 3 of the lowest paths, and a lower one may exist. Moves between sites and conformers are taken to be faster than the step. One calculator jumped between all these structures, which is the likely cause of any warning on its trajectory's energy.", "known_errors": ["Against 15 barriers of small molecules on Ru, Rh, Ir and NiAl, derived from measurements (three are those of functionals that match molecular beams, one of them RPBE), the mean absolute error was 0.41 eV (46% of the mean size) in rev-vdW-DF2, 0.50 (55%) in r²SCAN+rVV10, 0.35 (39%) in optB88-vdW and 0.16 (18%) in RPBE. On average rev-vdW-DF2 put the 7 from the gas 0.56 eV (77%) too low, the 5 splittings on the surface 0.29 eV (31%) too low and the 3 recombinations 0.28 eV (22%) too high. In rev-vdW-DF2, 29 differences between them of over 0.2 eV (0.87 on average) were 58% off, and 86% had the right sign. So rev-vdW-DF2 missed our pass mark (0.2 eV and 25%, with differences under 50% off and 85% right in sign). RPBE met it. Trends between faces are barely tested. No measured case had a halogen, a precursor or a large ligand, or was on Mo or a silicide.", "In all 26 whole reactions that were checked against tabulated enthalpies (of metal halides, carbonyls and RuO₄), all four methods put the way from the gaseous precursor to the film too far uphill, by a mean 1.6 to 1.9 eV a molecule (47% to 57% of the mean size). Their spread doesn't show this error, and how it's shared among the steps is unknown.", "A random 162 steps were searched again on PET-MAD alone, about three times as hard and from another seed. In rev-vdW-DF2 its top was over 0.1 eV lower (about 14% of a typical barrier) in 24, and that much higher in 11. Only 10 of the lower ones were converged saddles that lead to the products, and those were at most 0.5 eV lower.", "As a test of the program alone, VASP made r²SCAN+rVV10 single points on the same structures for 1099 steps of smaller fragments without spin. Its barriers differed from our DFT code's by a mean 0.004 eV (0.6% of their mean size), and by at most 0.03."], "outcome": "The top is a saddle that was converged on DFT's forces, with a negative curvature along its mode. DFT relaxations from its two sides gave the structures before and after it. Those could stop at 0.05 eV/Å, so either may be a shelf and no true minimum.", "top_above_the_reactants_eV": {"rev-vdW-DF2": 0.2, "r²SCAN+rVV10": 0.25, "optB88-vdW": 0.2, "RPBE": 0.24, "range": "0.05 eV, 22% of their mean size (0.05 eV without RPBE)"}, "top_above_the_free_molecule_eV": {"rev-vdW-DF2": -1.86, "r²SCAN+rVV10": -2.04, "optB88-vdW": -1.8, "RPBE": -1.26, "range": "0.78 eV, 45% of their mean size (0.24 eV without RPBE)", "signs": "agree"}, "reaction_energy_eV": {"rev-vdW-DF2": 0.18, "r²SCAN+rVV10": 0.21, "optB88-vdW": 0.17, "RPBE": 0.18, "range": "0.04 eV, 22% of their mean size (0.04 eV without RPBE)", "signs": "agree"}, "rates": {"about": "By transition-state theory, at kT/h over the highest in free energy of the top and the two sides, with no tunnelling, diffusion or count of equivalent paths. Where two fragments meet, a constant is per site, and is to be multiplied by both coverages. The adsorbate's atoms vibrate harmonically on a rigid slab, with imaginary modes and those under 50 cm⁻¹ raised to that, which understates the entropy of what is loosely bound.", "°C": [200, 300, 400], "forward": {"rev-vdW-DF2_zero_point_change_to_the_top_eV": -0.03, "rev-vdW-DF2_prefactor_over_the_top_at_300_°C_per_s": "4.4e+12", "log10_rate_constant_per_s": {"rev-vdW-DF2": [10.7, 11.1, 11.4], "r²SCAN+rVV10": [10.3, 10.7, 11.0], "optB88-vdW": [10.8, 11.1, 11.4], "RPBE": [10.3, 10.8, 11.1], "range": [0.5, 0.4, 0.4], "range_without_RPBE": [0.5, 0.4, 0.4]}}, "backward": {"rev-vdW-DF2_zero_point_change_to_the_top_eV": 0.0, "rev-vdW-DF2_prefactor_over_the_top_at_300_°C_per_s": "1.3e+12", "log10_rate_constant_per_s": {"rev-vdW-DF2": [11.9, 11.9, 12.0], "r²SCAN+rVV10": [11.8, 11.8, 11.9], "optB88-vdW": [11.8, 11.9, 11.9], "RPBE": [11.5, 11.6, 11.7], "range": [0.4, 0.3, 0.3], "range_without_RPBE": [0.1, 0.1, 0.1]}}, "from_the_gas": {"about": "Of an ideal gas that is trapped at every collision, and then either leaves or takes this step, on 15 sites a nm².", "collisions_per_site_and_s_at_10_Pa": [6500.0, 5900.0, 5400.0], "log10_chance_per_collision": {"rev-vdW-DF2": [0.0, 0.0, 0.0], "r²SCAN+rVV10": [0.0, 0.0, 0.0], "optB88-vdW": [0.0, 0.0, 0.0], "RPBE": [0.0, 0.0, 0.0], "range": [0.0, 0.0, 0.0], "range_without_RPBE": [0.0, 0.0, 0.0]}}}, "in_rev-vdW-DF2": {"apart": {"AlH2I*": "Al to 4 Al and 1 Ti; H to 1 Al (×2)", "AlH2*": "Al to 3 Al and 1 Ti; H to 1 Al", "I*": "I to 2 Al"}, "along_the_path": {"before": {"eV_against_the_top_on_the_structures_mesh": -0.07, "parting_Al1–I4_Å": 2.75, "bonded": "Al to 3 Al and 1 Ti; H to 1 Al; I to 1 Al"}, "top": {"eV_against_the_top_on_the_structures_mesh": 0.0, "parting_Al1–I4_Å": 3.21, "bonded": "Al to 3 Al and 1 Ti; H to 1 Al; I to 2 Al"}, "after": {"eV_against_the_top_on_the_structures_mesh": -0.04, "parting_Al1–I4_Å": 3.75, "bonded": "Al to 3 Al and 1 Ti; H to 1 Al; I to 2 Al"}}, "at_the_top": {"bonds_to_the_slab_Å": {"Al1–Al(s)": [2.66, 2.86, 3.01], "Al1–Ti(s)": [2.69], "H3–Al(s)": [1.72], "I4–Al(s)": [2.75, 3.17]}, "own_bonds_Å": {"Al1–H2": 1.59, "Al1–H3": 1.84, "Al1–I4": 3.21}, "bader_charge_e": -1.15, "bader_charges_e": {"Al1": 1.05, "H2": -0.69, "H3": -0.85, "I4": -0.65}, "work_function_eV": {"clean": 4.3, "with_it": 4.64}, "d_band_centre_of_the_bonded_atoms_when_clean_eV": 1.23, "largest_move_of_a_slab_atom_Å": 0.17, "wavenumbers_cm-1": "34i 26 95 127 181 246 384 461 526 1004 1373 1828", "structure_Å": "Al1 0.00 0.00 1.38; H2 -0.15 -0.69 2.81; H3 -1.03 1.49 1.75; I4 2.46 1.68 2.59; Ti(s) 0.23 -0.23 -1.29; Al(s) -1.15 -2.39 -0.04; Al(s) 1.59 1.93 -0.01; Al(s) -1.21 2.00 0.12; Al(s) 4.29 1.91 0.01"}}, "notes": ["No barrier was sought between the gas and its adsorbed state."], "run_times": ["a search for a fragment's poses with the learned potential PET-MAD (88 atoms): 137 s on 16 vCPUs (AMD EPYC).", "a search for a step's saddles with the learned potential PET-MAD (88 atoms): 636 s on 16 vCPUs (Intel Xeon).", "rev-vdW-DF2 search for a saddle and its ends in our DFT code, with the learned potential PET-MAD choosing the steps (88 atoms): 532 s on 16 vCPUs (Intel Xeon).", "rev-vdW-DF2 relaxation of a slab in our DFT code (84 atoms): 22 s on 16 vCPUs (AMD EPYC).", "rev-vdW-DF2 single point on a slab in our DFT code, with a search for lower electronic states, 3 runs (84 to 88 atoms): 16 to 228 s each on 16 vCPUs (AMD EPYC).", "r²SCAN+rVV10 single point on a slab in our DFT code, with a search for lower electronic states, 2 runs (84 to 88 atoms): 87 to 106 s each on 16 vCPUs (AMD EPYC).", "optB88-vdW single point on a slab in our DFT code, with a search for lower electronic states, 2 runs (84 to 88 atoms): 23 to 55 s each on 16 vCPUs (AMD EPYC, Intel Xeon).", "RPBE single point on a slab in our DFT code, with a search for lower electronic states, 2 runs (84 to 88 atoms): 21 to 63 s each on 16 vCPUs (AMD EPYC, Intel Xeon).", "searches for saddles and their ends with a learned potential, and not DFT (88 atoms): 23 s on one shared H100.", "rev-vdW-DF2 force constants of an adsorbate by finite differences in our DFT code (88 atoms): 210 s on 16 vCPUs (AMD EPYC)."]}